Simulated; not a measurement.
{"formula": "Zr4Ga3Al", "space_group": "Pmm2", "property": "plasma frequency and Fermi velocity", "method": {"name": "r²SCAN", "program": "The DFT code and BoltzTraP2 26.3.1", "known_error": "In our tests on 28 metals, its plasma frequencies missed the measured ones by 13% in the median and were mostly too high, most of all in the magnets Fe and FeSn, at 1.7 and 2.6 times the measured."}, "notes": ["BoltzTraP2 interpolated the bands from 231 irreducible k-points. The sums over the Fermi surface are at 300 K, without spin–orbit coupling. The plasma frequency is Drude's, unscreened. All electrons are taken to have one mean free path λ, which isn't calculated. Correlations that make electrons heavier are left out."], "values": {"plasma_frequency_eV": 3.93, "rms_fermi_velocity_1e5_m_per_s": 4.54, "resistivity_times_mean_free_path_1e-16_ohm_m2": 14.9, "lowest_plasma_frequency_eV": 2.84, "highest_plasma_frequency_eV": 5.28, "resistivity_times_mean_free_path_along_best_axis_1e-16_ohm_m2": 7.84, "resistivity_times_mean_free_path_along_worst_axis_1e-16_ohm_m2": 31.1}, "structure": {"cell": {"a": 3.842, "b": 3.943, "c": 10.267}, "sites": [["Zr", "1a", 0, 0, 0], ["Zr", "1b", 0, 0.5, 0.4978], ["Zr", "1c", 0.5, 0, 0.7108], ["Zr", "1d", 0.5, 0.5, 0.2129], ["Ga", "1a", 0, 0, 0.2761], ["Ga", "1b", 0, 0.5, 0.7736], ["Ga", "1c", 0.5, 0, 0.4361], ["Al", "1d", 0.5, 0.5, 0.9331]], "relaxed_in": "r²SCAN", "starting_structure": "a calculated one from the Alexandria database"}, "ground_state": {"method": "r²SCAN", "program": "dft", "energy_above_hull_meV_per_atom": 13, "magnetic_order": "none"}, "notes_on_the_results": {"notes": ["The plasma frequency is 5.28 eV along a, 3.20 along c and 2.84 along b, with a root mean square of 3.93. On their own k-mesh, these sums have 0.56 states per eV and atom at the Fermi level.", "The resistivity times λ is 7.84 × 10⁻¹⁶ Ω m² along a, 24.1 along c and 31.1 along b, with a harmonic mean of 14.9."]}, "run_times": {"this_property": ["r²SCAN single point with band energies (8 atoms, 288 k-points, bands at 98 k-points): 21 s on 4 vCPUs (AMD EPYC).", "r²SCAN single point with band energies, 2 runs (8 atoms, 288 k-points): 10 s (bands at 231 k-points) and 15 s (bands at 320 k-points) on 16 vCPUs (AMD EPYC).", "BoltzTraP2, band interpolation and Boltzmann transport, 2 runs (8 atoms, 7 bands): 3 s (231 irreducible k-points) and 4 s (98 irreducible k-points) on 4 vCPUs (AMD EPYC).", "Together these used 8.5 vCPU-minutes."]}}